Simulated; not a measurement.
{"formula": "Ti3Rh4Zn", "space_group": "R-3m", "property": "relaxed structure and formation energy", "method": {"name": "r²SCAN", "program": "dft", "known_error": "On alloys and other crystals with few anions or none in our tests, it missed measured formation enthalpies by 0.05 eV per atom and volumes by 1.5% on average. Its competing phases and elements may have used any of our builds. Put on one zero, their energies agreed within 0.13 meV per atom in nine of ten, but about one magnetic run in fifty ended in another state."}, "notes": ["A learned potential took the relaxation's first steps, and DFT finished it. No distortion of lower symmetry was looked for, except any that an order of spins or orbitals brings, so the crystal may be unstable against one.", "The hull is built from a list of measured and predicted phases of these elements, in the same method. Most of those were relaxed by a learned potential and then loosely by DFT, which in a few left the potential's cell as it was.", "In our tests the cohesive energies of 22 transition metals missed by 0.4 eV per atom on average, and a compound carries its elements' errors in proportion.", "The states at the Fermi level are averaged over about 0.1 eV.", "A label such as Ti1 counts that element's sites, in the structure's order.", "The formation energy is relative to ω-Ti (lower in r²SCAN than its usual form), fcc Rh and hcp Zn.", "Our list of phases has no other structure of this formula, so none was compared."], "values": {"formation_energy_eV_per_atom": -0.808, "energy_above_hull_meV_per_atom": 27, "cohesive_energy_eV_per_atom": 5.47, "band_gap_eV": 0.0, "states_at_fermi_level_per_eV_per_atom": 1.15, "unenhanced_sommerfeld_coefficient_mJ_per_K2_per_mol_of_atoms": 2.72, "density_g_per_cm3": 8.97, "volume_Å3_per_atom": 14.36, "magnetic_order": "none", "dimensions_of_bonding": 3, "is_polar": false, "nearest_neighbours_Å": {"Ti–Rh": 2.59, "Rh–Zn": 2.68}, "neighbours": {"Ti1": "8 Rh (2 at 2.59 and 6 at 2.63 Å) and 6 Ti at 3.12 Å", "Ti2": "8 Rh at 2.60 to 2.71 Å, 3 Zn at 3.00 Å and 3 Ti at 3.12 Å", "Rh1": "5 Ti (1 at 2.59, 3 at 2.60 and 1 at 2.63 Å), 3 Zn at 2.68 Å and 6 Rh (3 at 3.06 and 3 at 3.15 Å)", "Rh2": "7 Ti (3 at 2.63, 1 at 2.69 and 3 at 2.71 Å), 1 Zn at 2.72 Å and 6 Rh (3 at 2.99 and 3 at 3.06 Å)", "Zn": "8 Rh (6 at 2.68 and 2 at 2.72 Å) and 6 Ti at 3.00 Å"}, "lowest_mixture_of_other_formulas": [{"formula": "TiRh", "space_group": "Cmcm", "share_of_atoms": 0.5, "formation_energy_eV_per_atom": -0.814, "structure_is_by_analogy": true}, {"formula": "TiRh2Zn", "space_group": "Fm-3m", "share_of_atoms": 0.5, "formation_energy_eV_per_atom": -0.856, "structure_is_from": "the Materials Project"}], "energy_above_that_mixture_meV_per_atom": 27}, "structure": {"cell": {"a": 4.327, "c": 21.258}, "sites": [["Ti", "3a", 0, 0, 0], ["Ti", "6c", 0, 0, 0.2451], ["Rh", "6c", 0, 0, 0.1216], ["Rh", "6c", 0, 0, 0.3719], ["Zn", "3b", 0, 0, 0.5]], "relaxed_in": "r²SCAN", "before_relaxation": {"source": "a guess, made by putting other elements into a known structure and scaling its cell", "space_group": "R-3m", "cell": {"a": 4.372, "c": 21.503}, "sites": [["Ti", "3a", 0, 0, 0], ["Ti", "6c", 0, 0, 0.2448], ["Rh", "6c", 0, 0, 0.1207], ["Rh", "6c", 0, 0, 0.3719], ["Zn", "3b", 0, 0, 0.5]]}}, "notes_on_the_results": {"notes": ["No lower state came from starting with parallel or opposed spins."]}, "run_times": {"relaxation_and_ground_state": ["The learned potential PET-MAD, first guess at the structure, which DFT may not use (8 atoms): 9 s on 4 vCPUs (AMD EPYC).", "r²SCAN single point, 18 runs: from 5 s (8 atoms, 256 k-points, light settings) to 32 s (16 atoms, 128 k-points, spin-polarised, light settings) on 4 vCPUs, summing to 5.0 min.", "r²SCAN single point, 2 runs (16 atoms, 128 k-points, spin-polarised, light settings): 15 to 22 s each on 16 vCPUs.", "r²SCAN relaxation (8 atoms, 392 k-points, 5 steps): 10 s on 16 vCPUs (Intel Xeon).", "r²SCAN single point with band energies (8 atoms, 500 k-points, bands at 213 k-points): 10 s on 16 vCPUs (Intel Xeon).", "Together these used 36 vCPU-minutes."]}}